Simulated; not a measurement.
{"formula": "C8H20ClCrNO3", "space_group": "C2", "property": "refractive index and optical absorption", "method": {"name": "r²SCAN+rVV10 by independent particles, moved to HSE06's gap, without excitons, local fields, phonons or spin–orbit coupling", "program": "dft", "known_error": "In our tests on three crystals of molecules or rare-gas atoms the refractive index was 6 to 9% too high, partly because their relaxed cells are denser than the measured ones."}, "notes": ["The onsets rest on HSE06's gap, which is too narrow in such crystals, and leave out excitons, which lower a real edge and so take back much of that error, or reverse it. In our two tests, that gap lay 0.3 and 0.4 eV above the measured edge of absorption.", "Coordinates of k are in the reciprocal axes of the conventional cell.", "The remaining notes are on the crystal's structure and ground state.", "In a crystal of molecules, the gap in r²SCAN+rVV10 was typically 35 to 45% narrower than by G₀W₀ in our tests."], "caution": "Some of these results are doubtful; see the notes after them.", "values": {"refractive_index_at_long_wavelengths": 1.7, "electronic_permittivity": 2.9, "refractive_index_at_589_nm": 1.73, "refractive_index_at_589_nm_by_polarisation": {"nearly perpendicular to the bc plane": 1.69, "at 3° from c": 1.75, "along b": 1.75}, "birefringence_at_long_wavelengths": 0.052, "birefringence_at_589_nm": 0.057, "abbe_number": 32, "onset_of_direct_absorption_at_1_per_μm_eV": 4.65, "onset_above_band_gap_eV": 0.02, "onset_of_direct_absorption_at_10_per_μm_eV": 4.66, "direct_absorption_at_589_nm_per_μm": 0, "efficiency_of_an_ideal_solar_cell_0.5_μm_thick_by_direct_absorption_percent": 0.0}, "structure": {"cell": {"a": 11.32, "b": 7.731, "c": 13.96, "beta": 112.09}, "sites": [["N", "2a", 0, 0.0021, 0], ["N", "2b", 0, 0.4389, 0.5], ["H", "4c", 0.015, 0.7525, 0.3299], ["H", "4c", 0.0206, 0.0985, 0.4228], ["H", "4c", 0.0225, 0.0514, 0.2131], ["H", "4c", 0.0418, 0.8102, 0.9111], ["H", "4c", 0.058, 0.258, 0.3469], ["H", "4c", 0.0645, 0.4623, 0.6616], ["H", "4c", 0.0805, 0.7754, 0.4655], ["H", "4c", 0.076, 0.1841, 0.9277], ["H", "4c", 0.1115, 0.797, 0.0852], ["H", "4c", 0.1321, 0.8793, 0.2561], ["H", "4c", 0.128, 0.6155, 0.6009], ["H", "4c", 0.1197, 0.2146, 0.0616], ["H", "4c", 0.1448, 0.6216, 0.4029], ["H", "4c", 0.1422, 0.2631, 0.5839], ["H", "4c", 0.1743, 0.0643, 0.2031], ["H", "4c", 0.1794, 0.1329, 0.4354], ["H", "4c", 0.1892, 0.4162, 0.5112], ["H", "4c", 0.2234, 0.9248, 0.9638], ["H", "4c", 0.1991, 0.6188, 0.985], ["H", "4c", 0.2258, 0.4687, 0.9011], ["Cr", "4c", 0.2345, 0.972, 0.7487], ["C", "4c", 0.0415, 0.8856, 0.0941], ["C", "4c", 0.0405, 0.5509, 0.5963], ["C", "4c", 0.0576, 0.6822, 0.4024], ["C", "4c", 0.0952, 0.9786, 0.1968], ["C", "4c", 0.0892, 0.1974, 0.4228], ["C", "4c", 0.1089, 0.1181, 0.002], ["C", "4c", 0.1137, 0.3272, 0.509], ["C", "4c", 0.233, 0.0242, 0.0216], ["O", "4c", 0.1817, 0.8178, 0.7978], ["O", "4c", 0.1871, 0.1558, 0.773], ["O", "4c", 0.1937, 0.9446, 0.6268], ["Cl", "4c", 0.0581, 0.4677, 0.1794]], "relaxed_in": "r²SCAN+rVV10", "starting_structure": "a measured one from the Crystallography Open Database"}, "ground_state": {"method": "r²SCAN+rVV10", "program": "dft", "energy_above_hull_meV_per_atom": 167, "magnetic_order": "none"}, "notes_on_the_results": {"notes": ["Every transition is moved up by 1.30 eV, which makes the least direct gap 4.65 eV, as in HSE06. The band gap in HSE06 is 4.63 eV, and without phonons nothing is absorbed between the two.", "The transition across r²SCAN+rVV10's least direct gap, at the zone-boundary point k = (1, 0, 0), is weak: its Kane energy 2|p|²/m is 0.09 eV, as a mean over polarisations. That is summed over the 2 transitions within about 0.03 eV of the lowest. The first transition at that point whose mean Kane energy is 1 eV or more lies 2.27 eV higher. But absorption is strong just above that gap, so the transition across the least direct gap doesn't describe the edge.", "Some polarisation reaches 1 per μm at 4.65 eV, but from 4.81 to 4.99 eV none does, and only at 5.02 eV do they all. The first polarisation lies along b and the last at 28° from a, 90° apart. In between, the strongest absorption falls back to 0.00 per μm, at 4.90 eV.", "Up to 12 eV, the mean ε₂, smoothed by 0.1 eV, has 8 peaks, of which the lowest in energy and the most prominent are 2.9 at 5.1 eV, 2.4 at 5.9 eV, 2.2 at 7.4 eV and 2.8 at 8.1 eV.", "A weaker band lies below the main absorption, and the onset at 1 per μm may be either's.", "The remaining notes are on the crystal's structure and ground state.", "Its volume ends 10% smaller than in the measured structure from which it began. The calculation leaves out thermal and zero-point expansion."]}, "run_times": {"this_property": ["HSE06 single point with band energies (68 atoms, 15 k-points, bands at 5 k-points): 1.7 min on 16 vCPUs (Intel Xeon).", "r²SCAN+rVV10 single point with independent-particle optics (68 atoms, 36 k-points, 255 bands, k·p interpolation between the k-points): 76 s on 16 vCPUs (Intel Xeon).", "r²SCAN+rVV10 single point with independent-particle optics (68 atoms, 36 k-points, 1 k-point for the optics, 101 empty bands): 35 s on 16 vCPUs (AMD EPYC).", "Together these used 57 vCPU-minutes."]}}